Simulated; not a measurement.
{"formula": "TbPdAl", "space_group": "P-62m", "property": "surface energy and work function", "of": {"face": "(0 0 0 1)", "terminations": ["Tb3Pd, with Pd2Al3 at 2.07 Å beneath it as cut", "Pd2Al3, with Tb3Pd at 2.06 Å beneath it as cut"]}, "method": {"name": "r²SCAN on a slab", "program": "our DFT code", "known_error": "In our r²SCAN tests, work functions were 0.2 eV too low on average and up to 0.7 (37 faces of 16 crystals), and five elements' mean surface energies within 21% of measurement; compounds' are untested."}, "notes": ["The surface stress is rough: in our test on one face of a metal, it went from 0.8 to 1.9 N/m with the mesh and the thickness.", "The cut breaks 20.8 Tb–Al (3.22 to 3.29 Å), 13.9 Tb–Pd (2.96 Å) and 6.9 Pd–Al (2.64 Å) bonds per nm², for the two new faces together.", "The slab's two sides differ, so its energy and stress are their means, and any pair of numbers is in the order of the terminations.", "The slab is bare and stoichiometric. A learned potential (PET-OMat) chose its cut and starting positions, from which r²SCAN relaxed it, with its middle held. A reconstruction may have been missed, and no other thickness was tried.", "The remaining notes are on the crystal's structure and ground state.", "A real form can lie above another if it is made at high pressure or temperature. DFT can also misrank two forms, as r²SCAN puts rutile above anatase, and hcp Co above bcc.", "Tb is calculated as trivalent, with its 4f electrons held in the core, so their moment and levels are left out. Its PAW file is pslibrary's, regenerated with an added f projector that was set by agreement with VASP."], "caution": "The crystal's structure or ground state is in some doubt; see the notes after the results.", "values": {"mean_surface_energy_J_per_m2": 1.6, "work_function_eV": [3.4, 4.57], "mean_tensile_surface_stress_averaged_over_directions_N_per_m": 0.6, "outer_atoms_move_out_from_slab_middle_A": [{"Tb": -0.19, "Pd": -0.18}, {"Pd": -0.08, "Al": -0.05}]}, "structure": {"cell": {"a": 7.062, "c": 4.131}, "sites": [["Tb", "3f", 0.4172, 0, 0], ["Pd", "1a", 0, 0, 0], ["Pd", "2d", "1/3", "2/3", 0.5], ["Al", "3g", 0.7671, 0, 0.5]], "relaxed_in": "r²SCAN", "starting_structure": "a calculated one from the Materials Project", "slab": {"atoms": 27, "thickness_A": 12.4, "surface_cell": {"a": 7.06, "b": 7.06, "gamma": 120.0}}}, "ground_state": {"method": "r²SCAN", "program": "our DFT code", "energy_above_hull_meV_per_atom": 11, "magnetic_order_without_4f_moments": "none"}, "notes_on_the_results": {"notes": ["The remaining notes are on the crystal's structure and ground state.", "The crystal lies 11 meV per atom above another structure of this formula, one from the Materials Project in space group Pnma."]}, "run_times": {"this_property": ["The learned potential PET-OMat, first guess at the structure, which DFT may not use (9 atoms): 14 s on 4 vCPUs (AMD EPYC).", "The learned potential PET-OMat, screening and relaxations of candidate slabs, 3 runs (at most 112 atoms): from 29 s (1 face) to 2.4 min (11 faces) on 16 vCPUs, summing to 4.0 min.", "Our DFT code, r²SCAN relaxation in a fixed cell, 3 runs (cell with vacuum): from 28 s (27 atoms, 36 k-points, 7 steps) to 1.9 min (36 atoms, 25 k-points, 5 steps) on 16 vCPUs, summing to 3.7 min.", "Our DFT code, r²SCAN single point, 3 runs (cell with vacuum): from 18 s (27 atoms, 64 k-points) to 68 s (36 atoms, 49 k-points) on 16 vCPUs, summing to 2.3 min.", "Our DFT code, r²SCAN single point, 3 runs (9 atoms): from 56 s (1,024 k-points) to 3.4 min (1,232 k-points) on 4 vCPUs (Intel Xeon), summing to 7.7 min.", "Together these used 3.2 vCPU-hours.", "These runs were for 3 cuts of its faces together."]}}